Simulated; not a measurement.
{"formula": "K2C2O4·H2O", "space_group": "C2/c", "property": "large polarons", "method": {"name": "r²SCAN, by Fröhlich's model and Feynman's solution of it, from the band masses, the Born charges and the vibrations at Γ", "program": "dft", "known_error": "In our tests on six simple semiconductors and halides, the electrons' coupling lay within 20% of the value that follows from measurements in five (listed by Devreese, arXiv:cond-mat/0004497) and was half of it in CuCl (whose measured phonon we took from memory), and holes, edges of d or f bands and compounds of Pb, Bi or Po weren't tested."}, "notes": ["Masses are in electron masses, at the polar phonons' energy from each band edge, and α is the Fröhlich coupling. The model leaves out short-range forces, which can trap a carrier whatever its α.", "Here k is in the reciprocal vectors of the cell that is given.", "The remaining notes are on the crystal's structure and ground state.", "The gap in r²SCAN is typically 20 to 30% too narrow, by our tests."], "caution": "Some of these results are doubtful; see the notes after them.", "values": {"electron_frohlich_coupling": null, "electron_polaron_binding_meV": null, "electron_polaron_mass_m_e": null, "hole_frohlich_coupling": 14.7, "hole_polaron_binding_meV": null, "hole_polaron_mass_m_e": null, "mean_longitudinal_polar_phonon_meV": 39}, "structure": {"cell": {"a": 8.907, "b": 6.318, "c": 10.511, "beta": 109.75}, "sites": [["K", "8f", 0.1365, 0.1603, 0.1346], ["H", "8f", 0.0354, 0.4168, 0.691], ["C", "8f", 0.2302, 0.3244, 0.5523], ["O", "4e", 0, 0.4891, 0.25], ["O", "8f", 0.1167, 0.2665, 0.5904], ["O", "8f", 0.1857, 0.0139, 0.4084]], "relaxed_in": "r²SCAN", "starting_structure": "a calculated one from the Materials Project"}, "ground_state": {"method": "r²SCAN", "program": "dft", "energy_above_hull_meV_per_atom": 46, "magnetic_order": "none"}, "notes_on_the_results": {"notes": ["ε∞ is 2.27 and ε₀ is 5.22, and 1/ε∞ − 1/ε₀, as a mean over directions, is 0.247. The longitudinal polar modes that screen most lie between 17 and 201 meV. One mean stands for them only roughly.", "Electrons, at the zone-boundary point k = (0.5, 0.5, −0.5): the conductivity mass is 3.8, and α uses ⟨√m⟩² = 5.5. Summed over the polar modes, α is 11.62, and with a mean phonon of 40 meV the length √(ħ/2mω) is 4.1 Å. The polaron is bound by 691 meV, and its mass is 2700. With the band's anisotropy, the coupling is taken to add to the polaron's mass as α = 14.58 would in a round band. By direction and band, the masses run from about 2.5 to 33 or more, so one mass stands for them only roughly. The polaron's binding and mass are unsure, since so strongly coupled a carrier may well trap itself and hop, which a large polaron's model doesn't describe. None of these numbers for the electrons counts as a value, since in r²SCAN another valley at a point near k = (0, 0.3, 0), or a flat stretch of the band, lies within 0.05 eV of their edge, and the model leaves that out.", "Holes, at Γ: the conductivity mass is 7.1, and α uses ⟨√m⟩² = 8.7. Summed over the polar modes, α is 14.66, and with a mean phonon of 39 meV the length √(ħ/2mω) is 3.4 Å. The polaron is bound by 1000 meV, and its mass is 9000. With the band's anisotropy, the coupling is taken to add to the polaron's mass as α = 16.62 would in a round band. By direction and band, the masses run from about 4.2 to 17 or more, so one mass stands for them only roughly. The polaron's binding and mass count as no value, since so strongly coupled a carrier may well trap itself and hop, which a large polaron's model doesn't describe."]}, "run_times": {"this_property": ["r²SCAN DFPT Γ-point phonons, permittivity and Born charges with their ground state (22 atoms, 36 k-points, further k-points of its own for the field's response): 28 s on 16 vCPUs (AMD EPYC).", "r²SCAN single point with band energies, 2 runs (22 atoms, 36 k-points): 11 s (bands at 105 k-points) and 15 s (bands at 189 k-points) on 16 vCPUs (AMD EPYC).", "r²SCAN single point with band energies, 2 runs (22 atoms, 36 k-points, bands at 15 k-points): 10 s each on 4 vCPUs (AMD EPYC).", "Together these used 16 vCPU-minutes."]}}